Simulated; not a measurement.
{"title": "F• breaking the Si–O back bond of (*O)₂(*SiF)SiF, from the Si side, on Si(100)-(2×1), with one F on each dimer atom", "sort": "a radical's attack on a back bond", "process": "chemical etching, by neutral molecules or atoms in a vacuum, with no ions, light or solvent", "equation": "(*O)₂(*SiF)SiF + F(g) → (*O)(*SiF)SiF₂ + *O•", "notation": "A star marks an atom that is bound to the rest of the solid, a dot a dangling bond, and (g) one molecule or atom in the gas.", "surface": "Si(100)-(2×1), with one F on each dimer atom. An O atom was put into each of two of the reacting atom's bonds to the solid.", "molecules": ["F, fluorine atom"], "series": [{"series": "A radical breaks one of a surface atom's bonds (the etchant: F; the surface: Si(100)-(2×1), with one F on each dimer atom; the site: 1; the atom's end groups: F; the atom's bonds to the solid: 3; the atom that the radical attacks: the reacting one; the O atoms in its back bonds: 2; the kind of bond: one to the solid)", "what_changes": "the bond", "here": "to *O (a back bond)"}, {"series": "A radical breaks one of a surface atom's bonds (the etchant: F; the surface: Si(100)-(2×1), with one F on each dimer atom; the site: 1; the bond: to *O (a back bond); the atom's end groups: F; the atom's bonds to the solid: 3; the atom that the radical attacks: the reacting one)", "what_changes": "the O atoms in its back bonds", "here": "2"}, {"series": "A radical breaks one of a surface atom's bonds (the etchant: X; the surface: Si(100)-(2×1), with one X on each dimer atom; the site: 1; the bond: to *O (a back bond); the atom's end groups: X; the atom's bonds to the solid: 3; the atom that the radical attacks: the reacting one; the O atoms in its back bonds: 2)", "what_changes": "the halogen X", "here": "F"}], "method": {"slab": "The slab was cut from the bulk crystal, with 7 atomic layers and an H-capped back. The lowest 2 layers and their H are held. For this record DFT relaxed all but the 32 held atoms of the slab's 82 (Si₅₆H₁₆O₂F₈), in a periodic cell of 10.87 by 10.87 Å at 90° (1.18 nm²) that is 25 Å high.", "dft": "Plane-wave PAW DFT, with a cutoff of 570 eV (around which the plane waves fade out), a 2×2 mesh of k-points shifted from Γ by 0.5 and 0.5 of a step, Gaussian smearing of 0.01 eV and a dipole correction. Each gas is one molecule in a box, at the same cutoff. Structures were converged on r²SCAN+rVV10's own forces, to 0.03 eV/Å unless a doubt says otherwise, by our optimiser, in which a learned potential only chooses the next point. Each energy is then a single point with a search for lower electronic states, magnetic ones included. The values in HSE06-D3(BJ), rev-vdW-DF2 and RPBE are such single points on r²SCAN+rVV10's structures, and not those methods' own minima or saddles. RPBE has no dispersion term, so can put a state that dispersion binds, as it does a large adsorbed molecule, far too high.", "search": "Paths were searched with the potential PET-MAD (PET-MAD-S 1.6, learned from r²SCAN without spin), with D3(BJ) added. From 2 choices of reacting atoms it relaxed 112 poses with the bonds half made, tried to climb from 17 of them to saddles, and drove the bonds from 10 other starts, and found 14 paths, repeats included. 5 of the lowest paths were then tried in DFT. The record gives one that runs downhill from the gas if there is one, and otherwise the lowest, preferring those without side reactions. Each saddle has a negative curvature in DFT, and was followed down on both sides. A lower path, or another reaction altogether, may exist. Any barrier between the gas and the path's start wasn't searched for in DFT. Beside those counts, a second search from 31 new starts, with another learned potential, offered DFT no further path. Paths that begin after some other reaction were refused. That was so for 10 of the first search's tries, so another reaction may come first. The lowest product was also sought by a second search, from new starts. Products with no other broken bond were also sought from every side of the bond. In a further try DFT led the etchant to the bond along 5 open lines, which PET-MAD had helped to choose. On a line, one of the etchant's atoms was held near points 0.2 Å apart while the rest relaxed roughly, and was then let go. Saddles were sought freely from the humps of any line that ended as asked. Of 5 starts, 4 gave the step's new bonds with no other change, and 1 took the etchant to another atom or bond. That gave no whole path that could be used.", "clusters": "A value “on a cluster” is the slab's in HSE06-D3(BJ), plus the named method's less HSE06-D3(BJ)'s on H14F3O2Si9, which is cut from each structure around the reacting atoms, with H on its 14 cut bonds. A gas is its own cluster. Those runs are the DFT code's, all-electron and scalar-relativistic, with the functionals in x2c-TZVPPall with added diffuse functions, and with no counterpoise correction. Whatever the cluster leaves out, such as most of a molecule's binding by dispersion, stays the hybrid's. As a test of the cut, the change from r²SCAN+rVV10 to HSE06-D3(BJ) in the reaction energy differs by 0.08 eV between cluster and slab, or 2% of that value.", "zero_point_terms": "They are harmonic, from the vibrations of 8 atoms at and around the reacting bonds, with all the others held.", "warnings": "The optimiser's points go through the program's interface for dynamics, which can warn of a trajectory's energy whenever the search jumps to an unrelated structure. A real change of electronic state at a given structure shows against its single point, and is then listed as a doubt."}, "known_errors": ["For five abstractions of H from silanes and germane by H or Br atoms in the gas, whose measured activation energies are 0.03 to 0.22 eV, r²SCAN+rVV10 and HSE06-D3(BJ) gave no barrier, and CCSD(T) on r²SCAN+rVV10's paths was 67% too low, so all missed our mark. The highest step of one atom's removal didn't predict the measured activation energies of eight whole etches of Si and SiO₂, and missed our mark. Three of those, all by halogens or their atoms, had a stage for which no path to a stable product was found, and the other five were off by 0.8 eV on average (about 80%).", "In a random 44 steps with a whole barrier, a harder search from another seed moved that by a mean 0.04 eV (3%), and lowered no highest saddle by over 0.05 eV, but in two it found only a barrier 0.3 or 0.5 eV (5 or 48%) higher. Of eight with a partial or stray path, it lowered one by 1.05 eV (75% of those barriers' mean). Of 11 with no barrier, it gave a saddle in one. ", "Energies are electronic ones, extrapolated to no smearing, with no zero-point, thermal or entropy terms and no spin–orbit coupling. They hold for this slab and coverage, and the slab's size wasn't varied for this case.", "A radical's barrier depends on the side from which it comes, and even a harder search can miss the best side. "], "doubts": ["Semilocal DFT spreads an unpaired electron too widely, which usually lowers a radical's barriers, and can remove them.", "Some of these results are doubtful; see the notes after them."], "reacting_bonds": {"mechanism_searched": "The radical binds to the reacting Si atom, and the bond parts. An attack on the bond's other atom is another step.", "site_and_mechanism": "directly", "bonds_to_form": ["Si49–F83"], "bonds_to_break": ["Si49–O81"]}, "outcome": "One saddle was found on the path. ", "values": [{"quantity": "barrier, for a later part of the step"}, {"quantity": "saddle's energy from the gas, for a later part of the step"}, {"quantity": "reverse barrier, for a part of the step, with further reactions"}, {"quantity": "largest rise"}, {"quantity": "reaction energy, with further reactions"}], "notes": ["ωB97M-V on a cluster gave no energy for the path's start. A closed shell or a doublet on the cluster can't stand for the slab's spin."], "states": {"about": "All of these are r²SCAN+rVV10's, unless a key names another method. An atom's number is its place in the cell, and a bonded neighbour is any atom within about 1.3 times the sum of the covalent radii, which at a saddle can be a mere contact. Energies count from the surface before the step, with any arriving gas far away. An imaginary wavenumber is from DFT's curvature along a direction that the optimiser's model gave, so its size is a lower limit. Bader's charges are left out where their basins were doubtful, and on a slab with covalent bonds between like atoms, where their signs can mislead. Löwdin's are on another scale, and are too positive by the electrons that their orbitals miss, as their mean shows. Atoms' moments are Hirshfeld's. A slab's gap and edges are those of the whole thin slab at its k-points, surface states and underside included, so they aren't the material's own. Those points omit Γ, so they can overstate even the slab's gap, and serve only to compare states. The dipole is the whole cell's, and is positive where its positive end is on top.", "in_order": [{"state": "the surface before the step", "is": "a minimum", "lengths_Å": {"Si49–O81": 1.61}, "bonded_neighbours_Å": {"Si49": "F73 1.57, O81 1.61, O82 1.61, Si52 2.40", "O81": "Si49 1.61, Si48 1.65"}, "loewdin_charges_e": {"Si49": 1.55, "O81": -0.79, "mean of all atoms": 0.05}, "gap_eV": {"r²SCAN+rVV10": 1.54, "HSE06-D3(BJ)": 2.02}, "band_edges_from_the_vacuum_eV": {"r²SCAN+rVV10": {"highest_filled": -6.76, "lowest_empty": -5.22}, "HSE06-D3(BJ)": {"highest_filled": -7.16, "lowest_empty": -5.14}}, "dipole_e_Å": -1.07, "angles_deg": {"Si49–O81–Si48": 139}}, {"state": "the arriving gas", "is": "an atom of F", "bonded_neighbours_Å": {"F83": "none"}, "loewdin_charges_e": {"F83": 0.0, "mean of all atoms": 0.0}, "moments_muB": {"molecule": 1.0, "F83": 1.0}}, {"state": "the path's start", "is": "a minimum", "energy_eV": -3.16, "lengths_Å": {"Si49–F83": 1.71, "Si49–O81": 1.74}, "bonded_neighbours_Å": {"Si49": "F73 1.58, F83 1.71, O82 1.68, O81 1.74, Si52 2.42", "O81": "Si48 1.61, Si49 1.74", "F83": "Si49 1.71"}, "loewdin_charges_e": {"Si49": 1.63, "O81": -0.77, "F83": -0.51, "mean of all atoms": 0.05}, "gap_eV": {"r²SCAN+rVV10": 0.0, "HSE06-D3(BJ)": 0.0}, "dipole_e_Å": -1.34}, {"state": "the saddle", "is": "a saddle", "energy_eV": -3.09, "lengths_Å": {"Si49–F83": 1.69, "Si49–O81": 1.84}, "angles_deg": {"O81–Si49–F83": 178}, "imaginary_wavenumber_per_cm": 105, "bonded_neighbours_Å": {"Si49": "F73 1.58, F83 1.69, O82 1.68, O81 1.84, Si52 2.41", "O81": "Si48 1.63, Si49 1.84", "F83": "Si49 1.69"}, "loewdin_charges_e": {"Si49": 1.6, "O81": -0.74, "F83": -0.51, "mean of all atoms": 0.05}, "moments_muB": {"cell": 1.0, "Si48": 0.17, "Si56": 0.16, "Si47": 0.11}, "gap_eV": {"r²SCAN+rVV10": 0.34, "HSE06-D3(BJ)": 0.72}, "dipole_e_Å": -1.25}, {"state": "the path's end", "is": "a minimum", "energy_eV": -4.49, "lengths_Å": {"Si49–F83": 1.58, "Si49–O81": 3.51}, "bonded_neighbours_Å": {"Si49": "F73 1.57, F83 1.58, O82 1.64, Si52 2.36", "O81": "Si56 1.64, Si48 1.65", "F83": "Si49 1.58"}, "loewdin_charges_e": {"Si49": 1.6, "O81": -0.76, "F83": -0.46, "mean of all atoms": 0.05}, "moments_muB": {"cell": 1.0, "Si48": 0.47}, "gap_eV": {"r²SCAN+rVV10": 0.92, "HSE06-D3(BJ)": 1.28}, "dipole_e_Å": -0.99, "other_bonds_since_the_reactants": "Si56–O81 formed, and Si48–Si56 parted"}]}, "structures": {"about": "Positions in Å of the reacting groups and the atoms that hold them, with the vacuum along +z. The minima and saddles are r²SCAN+rVV10's. The slab is periodic in its plane, so two bonded atoms may be printed a cell apart.", "the path's start": "Si48 1.33 3.84 13.80; Si49 3.54 4.88 15.82; Si52 5.01 3.09 15.11; Si56 0.37 2.02 14.94; F73 2.98 4.94 17.30; O81 2.09 4.16 15.19; O82 3.23 6.20 14.82; F83 5.05 5.56 16.28", "the saddle": "Si48 1.33 3.88 13.66; Si49 3.45 4.75 15.77; Si52 5.00 3.03 15.08; Si56 0.49 2.04 15.00; F73 2.80 4.86 17.21; O81 1.95 3.88 15.18; O82 3.10 5.89 14.59; F83 4.86 5.55 16.26", "the path's end": "Si48 1.47 4.22 13.52; Si49 4.04 4.68 16.07; Si52 5.26 2.93 15.05; Si56 0.46 2.00 15.23; F73 2.84 4.22 16.98; O81 0.92 3.55 14.92; O82 3.47 5.74 14.97; F83 5.08 5.44 16.99"}, "notes_on_the_results": {"doubts": ["By the path's end, Si56–O81 formed, and Si48–Si56 parted too. The equation doesn't show that, and the energies include it.", "One of the potential's lowest adsorbed complexes reacted as DFT relaxed it, by this step or another, so there may be a way with no barrier.", "In the path's start the total moment doesn't fit the number of electrons, since levels are partly filled over the k-points. That is no true spin state of one reacting site.", "The program warned of the electronic state or energy of the saddle (changed spin)."]}, "run_times": ["relaxations with the learned potential PET-MAD and D3(BJ) (82 atoms): 76 s on 8 vCPUs (Intel Xeon).", "r²SCAN+rVV10 relaxation, with the learned potential PET-MAD choosing the steps, 7 runs (82 to 83 atoms): 49 to 2,574 s each on 16 vCPUs (AMD EPYC, Intel Xeon).", "r²SCAN+rVV10 single point, with a search for lower electronic states, 10 runs (82 to 83 atoms): 69 to 660 s each on 16 vCPUs (AMD EPYC, Intel Xeon, Intel Xeon 6975P-C).", "search for the step's paths with the learned potential PET-MAD and D3(BJ) (83 atoms): 2,153 s on 16 vCPUs (Intel Xeon).", "starts for a second search with the learned potential PET-MAD and D3(BJ) (83 atoms): 308 s on 8 vCPUs (AMD EPYC).", "searches for saddles and their ends with a learned potential, and not DFT (83 atoms): 147 s on one shared H100.", "r²SCAN+rVV10 relaxation of a molecule in the DFT code, with the learned potential PET-MAD choosing the steps (1 atoms): 19 s on 8 vCPUs (AMD EPYC).", "r²SCAN+rVV10 single point of a molecule in the DFT code, with a search for lower electronic states (1 atoms): 22 s on 8 vCPUs (AMD EPYC).", "r²SCAN+rVV10 search for saddles and their ends in the DFT code, with the learned potential PET-MAD choosing the steps, 2 runs (83 atoms): 3,861 to 3,928 s each on 16 vCPUs (Intel Xeon).", "search for the lowest product with the learned potential PET-MAD and D3(BJ) (83 atoms): 314 s on 16 vCPUs (AMD EPYC).", "first guesses at the step's saddles with the learned potential PET-MAD and D3(BJ) (83 atoms): 308 s on 16 vCPUs (AMD EPYC).", "relaxations with a learned potential, and not DFT (83 atoms): 38 s on one shared H100.", "checks of the proposed structures with the learned potential PET-MAD and D3(BJ) (83 atoms): 14 s on 8 vCPUs (AMD EPYC).", "rev-vdW-DF2 single point of a molecule in the DFT code, with a search for lower electronic states (1 atoms): 17 s on 8 vCPUs (AMD EPYC).", "RPBE single point of a molecule in the DFT code, with a search for lower electronic states (1 atoms): 8 s on 8 vCPUs (AMD EPYC).", "HSE06-D3(BJ) single point of a molecule in the DFT code, with a search for lower electronic states (1 atoms): 10 s on 8 vCPUs (AMD EPYC).", "rev-vdW-DF2 single point, with a search for lower electronic states (82 atoms): 70 s on 16 vCPUs (Intel Xeon).", "RPBE single point, with a search for lower electronic states (82 atoms): 39 s on 16 vCPUs (AMD EPYC).", "HSE06-D3(BJ) single point, with a search for lower electronic states (82 atoms): 17 s on one H100.", "rev-vdW-DF2 single points on 3 structures in the DFT code, with a search for lower electronic states (83 atoms): 564 s on 16 vCPUs (Intel Xeon 6975P-C).", "RPBE single points on 3 structures in the DFT code, with a search for lower electronic states (83 atoms): 455 s on 16 vCPUs (AMD EPYC).", "HSE06-D3(BJ) single points on 3 structures in the DFT code, with a search for lower electronic states (83 atoms): 50 s on one H100.", "r²SCAN+rVV10 force constants by finite differences in the DFT code, 4 runs (82 to 83 atoms): 660 to 1,863 s each on 16 vCPUs (AMD EPYC 9755, Intel Xeon 6975P-C).", "r²SCAN+rVV10 force constants by finite differences in the DFT code (1 atoms): 24 s on 8 vCPUs (AMD EPYC).", "search for open lines to the bond with the learned potential PET-MAD and D3(BJ) (83 atoms): 682 s on 16 vCPUs (AMD EPYC).", "r²SCAN+rVV10 search for a direct attack in the DFT code, with the learned potential PET-MAD choosing the steps, 5 runs (83 atoms): 1,708 to 2,221 s each on 16 vCPUs (AMD EPYC, Intel Xeon).", "search for an intact product with the learned potential PET-MAD and D3(BJ) (83 atoms): 281 s on 16 vCPUs (Intel Xeon).", "single points of a molecule or a capped cluster in HSE06-D3(BJ), ωB97M-V, r²SCAN+rVV10, in a triple-zeta basis, in the DFT code, 4 runs (1 to 28 atoms): 3 to 98 s each on 8 vCPUs (AMD EPYC, AMD EPYC 9755)."]}